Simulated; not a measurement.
{"formula": "Mg2FeF6", "space_group": "P4_2/mnm", "property": "Bader charges", "method": {"name": "r²SCAN+U (U = 2.5 eV on Fe), with Bader's analysis of the density", "program": "our DFT code", "known_error": "In our tests on over 100 crystals, our DFT code's and VASP's mean charges of an element differed by 0.01 e in the median, and by about 0.3 e at most, in perchlorates, where our DFT code's match a calculation with all the electrons."}, "notes": ["A Bader charge is not an oxidation state: in a salt it's usually smaller, and in an alloy it also counts how the atoms share the space.", "Our own script averages the atoms' charges, and gives any maximum of the density on a bond between two like atoms of a non-metal or metalloid to those atoms.", "The remaining notes are on the crystal's structure and ground state.", "In our tests on five chlorides and bromides, the gap in r²SCAN with a U was up to 1.5 eV too narrow. We have tested no fluoride, whose gap may be several eV too narrow.", "r²SCAN+U can choose the wrong magnetic order, or give one to a crystal that really has none."], "caution": "The crystal's structure or ground state is in some doubt; see the notes after the results.", "structure": {"cell": {"a": 4.662, "c": 9.37}, "sites": [["Mg", "4e", 0, 0, 0.3323], ["Fe", "2a", 0, 0, 0], ["F", "4f", 0.3075, 0.3075, 0], ["F", "8j", 0.2988, 0.2988, 0.326]], "relaxed_in": "r²SCAN+U (U = 2.5 eV on Fe)", "starting_structure": "a calculated one from the Alexandria database"}, "values": {"mean_charges_e": {"Mg": 1.8, "Fe": 1.61, "F": -0.87}, "mean_basin_volumes_Å3": {"Mg": 4.5, "Fe": 9.6, "F": 13.9}}, "ground_state": {"method": "r²SCAN+U", "program": "our DFT code", "energy_above_hull_meV_per_atom": 6, "magnetic_order": "ferromagnetic", "kind_of_order_is_decided_in_this_method": false}, "notes_on_the_results": {"notes": ["The remaining notes are on the crystal's structure and ground state.", "The magnetic order is undecided, since the lowest states are too close to rank with confidence."]}, "run_times": {"this_property": ["Our DFT code, r²SCAN+U single point with Bader charges (18 atoms, 192 k-points, spin-polarised): 46 s on 4 vCPUs (AMD EPYC)."]}}